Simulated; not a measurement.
{"formula": "ZnGaAlTeSe3", "space_group": "P1", "property": "infrared spectrum", "method": {"name": "r²SCAN+rVV10, from the harmonic vibrations at Γ and the Born charges, with the response to a field in r²SCAN", "program": "dft", "known_error": "In our tests of r²SCAN on 200 measured infrared and Raman lines of 41 crystals, half of the frequencies were within 1.6% and nine in ten within 7%, soft ones worst, but no intensity was compared with a measurement."}, "notes": ["By symmetry, the optical modes are 18A, seen in both Raman and infrared spectra.", "Only a few kinds of bond are examined in naming a mode's motion, so it may also stretch others.", "The lines are at their harmonic, transverse frequencies. Stability away from Γ wasn't calculated. Intensities are areas, averaged over directions and for a mole of the formula as it's written. A relative one has the largest as 100. Only the main shares of the kinetic energy are given.", "The values leave out spin–orbit coupling.", "The remaining notes are on the crystal's structure and ground state.", "The gap in r²SCAN+rVV10 is typically 20 to 30% too narrow, by our tests.", "With spin–orbit coupling a gap in r²SCAN+rVV10 is usually too narrow, so it needn't be nearer the real one than the gap without."], "caution": "Some of these results are doubtful; see the notes after them.", "structure": {"cell": {"a": 5.646, "b": 5.669, "c": 6.771, "alpha": 113.42, "beta": 113.74, "gamma": 91.04}, "sites": [["Zn", "1a", 0, 0, 0], ["Ga", "1a", 0.2261, 0.7413, 0.4876], ["Al", "1a", 0.4832, 0.518, 0.0021], ["Te", "1a", 0.6199, 0.1418, 0.7199], ["Se", "1a", 0.1025, 0.6117, 0.7395], ["Se", "1a", 0.3775, 0.3831, 0.257], ["Se", "1a", 0.8571, 0.8846, 0.2559]], "relaxed_in": "r²SCAN+rVV10", "starting_structure": "a calculated one from the Open Quantum Materials Database"}, "values": {"infrared_active_lines": 18, "strongest_line_cm-1": 342, "its_intensity_km_per_mol": 326, "total_intensity_km_per_mol": 1681, "highest_polar_longitudinal_frequency_cm-1": 378, "lines": [{"frequency_cm-1": 74, "symmetry": "A", "relative_intensity": 0, "raman_active": true, "kinetic_energy": "Se 35%, Zn 28%, Te 27%"}, {"frequency_cm-1": 79, "symmetry": "A", "relative_intensity": 2, "raman_active": true, "kinetic_energy": "Se 46%, Zn 25%, Te 16%"}, {"frequency_cm-1": 96, "symmetry": "A", "relative_intensity": 0, "raman_active": true, "kinetic_energy": "Zn 34%, Te 29%, Se 24%"}, {"frequency_cm-1": 102, "symmetry": "A", "relative_intensity": 0, "raman_active": true, "kinetic_energy": "Se 38%, Te 28%, Ga 18%"}, {"frequency_cm-1": 111, "symmetry": "A", "relative_intensity": 2, "raman_active": true, "kinetic_energy": "Se 63%"}, {"frequency_cm-1": 118, "symmetry": "A", "relative_intensity": 12, "raman_active": true, "kinetic_energy": "Se 59%, Ga 24%"}, {"frequency_cm-1": 134, "symmetry": "A", "relative_intensity": 2, "raman_active": true, "kinetic_energy": "Se 84%"}, {"frequency_cm-1": 171, "symmetry": "A", "relative_intensity": 5, "raman_active": true, "kinetic_energy": "Se 44%, Te 37%, Zn 19%"}, {"frequency_cm-1": 187, "symmetry": "A", "relative_intensity": 27, "raman_active": true, "kinetic_energy": "Se 49%, Zn 40%"}, {"frequency_cm-1": 191, "symmetry": "A", "relative_intensity": 10, "raman_active": true, "kinetic_energy": "Se 58%, Te 20%, Zn 17%"}, {"frequency_cm-1": 194, "symmetry": "A", "relative_intensity": 27, "raman_active": true, "kinetic_energy": "Se 52%, Zn 39%"}, {"frequency_cm-1": 212, "symmetry": "A", "relative_intensity": 42, "raman_active": true, "kinetic_energy": "Se 54%, Zn 37%"}, {"frequency_cm-1": 218, "symmetry": "A", "relative_intensity": 30, "raman_active": true, "kinetic_energy": "Ga 49%, Se 36%"}, {"frequency_cm-1": 239, "symmetry": "A", "relative_intensity": 43, "raman_active": true, "kinetic_energy": "Ga 56%, Se 40%", "motion": "stretches Ga–Se"}, {"frequency_cm-1": 240, "symmetry": "A", "relative_intensity": 40, "raman_active": true, "kinetic_energy": "Ga 56%, Se 43%", "motion": "stretches Ga–Se"}, {"frequency_cm-1": 325, "symmetry": "A", "relative_intensity": 94, "raman_active": true, "kinetic_energy": "Al 85%"}, {"frequency_cm-1": 342, "symmetry": "A", "relative_intensity": 100, "raman_active": true, "kinetic_energy": "Al 82%, Se 16%", "motion": "stretches Al–Se"}, {"frequency_cm-1": 361, "symmetry": "A", "relative_intensity": 79, "raman_active": true, "kinetic_energy": "Al 82%", "motion": "stretches Al–Se"}]}, "ground_state": {"method": "r²SCAN+rVV10", "program": "dft", "energy_above_hull_meV_per_atom": 29, "magnetic_order": "none"}, "notes_on_the_results": {"notes": ["The second strongest line, at 325 cm⁻¹, is 94% as strong as the strongest, so a small error could make them change places.", "The Born charges, as means over directions and each element's atoms, are 2.05 for Zn, 2.60 for Ga, 2.49 for Al, −1.37 for Te and −1.92 for Se. A line's dipole needn't follow from the mean Born charges, since their principal values run from −1.87 to −0.61 for Te and from −2.52 to −1.09 for Se."]}, "run_times": {"this_property": ["r²SCAN+rVV10 finite-difference Γ-point phonons with their ground state (7 atoms, 100 k-points): 4.1 min on 16 vCPUs (Intel Xeon).", "r²SCAN DFPT permittivity and Born charges with their ground state (7 atoms, 100 k-points, further k-points of its own for the field's response): 60 s on 16 vCPUs (AMD EPYC).", "Together these used 81 vCPU-minutes."]}}